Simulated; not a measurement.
{"formula": "YAsO4", "space_group": "I4_1/amd", "property": "lattice thermal conductivity", "of": {"temperature_K": 600}, "method": {"name": "the phonons' Boltzmann equation with three-phonon, four-phonon and isotope scattering, and wave-like tunnelling between branches, on forces from r²SCAN", "program": "The DFT code, phono3py 4.13 and FourPhonon 1.3, with our own scripts for the force constants", "known_error": "In our test of r²SCAN near 300 K on 44 crystals that are bonded in three dimensions, it lay typically 13% above single crystals' measured values and 50% above polycrystals', and one in ten was off by a factor of 2."}, "notes": ["The crystal is taken as perfectly ordered, and any mixing of its elements on one kind of site, as in a solid solution, would usually lower the conductivity, and greatly if their masses differ widely.", "The conductivity is a mean over directions, for the perfect lattice as it is at 0 K, whether or not that survives to this temperature.", "The force constants were fitted to the forces in 76 randomly displaced supercells, with Born charges found by perturbation theory with r²SCAN.", "The strongest bonds set the cubic forces' share, which says little of a loosely held atom.", "The carriers' medians are weighted by the heat that each mode carries, and that of the free path needn't be the product of the other two. These medians follow whichever modes still carry the heat, so more scattering can raise them.", "Branches are counted from the lowest at each wavevector.", "The phonons' mesh has 686 wavevectors, and a listed mode's share of the heat is that of all its equivalent wavevectors together. The modes nearest Γ also stand for the longer waves that the mesh misses, so their shares, and those of the lowest frequencies, depend on the mesh.", "Tunnelling between branches is in the conductivity, and is left out of the shares of the heat and of the medians.", "The grains' walls are taken to scatter every phonon. The values by axis within one grain have the bulk crystal's tunnelling.", "Wavevectors q are in the reciprocal axes of the conventional cell.", "The remaining notes are on the crystal's structure and ground state.", "The gap in r²SCAN is typically 20 to 30% too narrow, by our tests."], "values": {"conductivity_W_per_m_K": 6.5, "conductivity_by_axis_W_per_m_K": {"a": 5.4, "b": 5.4, "c": 8.6}, "isotopically_pure_conductivity_W_per_m_K": 6.5, "conductivity_in_100_nm_grains_W_per_m_K": 5.1, "conductivity_by_axis_within_one_100_nm_grain_W_per_m_K": {"a": 4.2, "b": 4.2, "c": 6.8}, "frequency_below_which_heat_is_carried_in_100_nm_grains_cm-1": {"50%": 99, "90%": 245}, "percent_of_heat_by_the_lowest_three_branches_in_100_nm_grains": 62, "lattice_thermal_diffusivity_mm2_per_s": 2.3, "isochoric_heat_capacity_MJ_per_m3_K": 2.86, "heat_carriers": {"median_free_path_nm": 16, "median_speed_km_per_s": 3.5, "median_lifetime_ps": 4.3, "percent_of_heat_capacity_that_carries_half_the_heat": 1.8}, "frequency_below_which_heat_is_carried_cm-1": {"50%": 83, "90%": 220}, "percent_of_heat_by_frequency_cm-1": {"0 to 50": 21, "50 to 100": 39, "100 to 150": 17, "150 to 200": 10, "200 to 250": 6, "250 to 300": 2, "300 to 350": 1, "over 350": 5}, "percent_of_heat_by_branch": {"1": 32, "2": 21, "3": 16, "4": 2, "5": 2, "6": 4, "7 to 36": 22}, "modes_that_carry_the_most_heat": [{"branch": 3, "at": "q = (1/7, 0, 1/7)", "equivalent_wavevectors": 8, "frequency_cm-1": 74, "speed_km_per_s": 7.3, "lifetime_ps": 7.6, "percent_of_heat": 3.4}, {"branch": 1, "at": "q = (1/7, 0, 1/7)", "equivalent_wavevectors": 8, "frequency_cm-1": 31, "speed_km_per_s": 3.4, "lifetime_ps": 30, "percent_of_heat": 2.9}, {"branch": 2, "at": "q = (1/7, 0, 0)", "equivalent_wavevectors": 4, "frequency_cm-1": 25, "speed_km_per_s": 3.6, "lifetime_ps": 47, "percent_of_heat": 2.8}, {"branch": 1, "at": "q = (1/7, 0, 0)", "equivalent_wavevectors": 4, "frequency_cm-1": 14, "speed_km_per_s": 2.0, "lifetime_ps": 150, "percent_of_heat": 2.7}, {"branch": 3, "at": "q = (1/7, 1/7, 1/7)", "equivalent_wavevectors": 8, "frequency_cm-1": 82, "speed_km_per_s": 6.9, "lifetime_ps": 6.1, "percent_of_heat": 2.2}, {"branch": 3, "at": "q = (0, 0, 1/7)", "equivalent_wavevectors": 2, "frequency_cm-1": 62, "speed_km_per_s": 8.1, "lifetime_ps": 12, "percent_of_heat": 2.1}, {"branch": 3, "at": "q = (1/7, 0, 0)", "equivalent_wavevectors": 4, "frequency_cm-1": 48, "speed_km_per_s": 6.9, "lifetime_ps": 9.8, "percent_of_heat": 2.1}, {"branch": 2, "at": "q = (1/7, 0, 1/7)", "equivalent_wavevectors": 8, "frequency_cm-1": 45, "speed_km_per_s": 4.4, "lifetime_ps": 9.6, "percent_of_heat": 1.5}], "heat_capacity_weighted_anharmonic_linewidth_percent_of_frequency": 2.7, "cubic_forces_at_classical_thermal_displacements_percent_of_harmonic": 20, "four_phonon_percent_of_heat_carrying_phonons_scattering": 11, "tunnelling_percent_of_conductivity": 9}, "structure": {"origin_choice": 2, "cell": {"a": 7.067, "c": 6.297}, "sites": [["Y", "4a", 0, 0.75, 0.125], ["As", "4b", 0, 0.25, 0.375], ["O", "16h", 0, 0.0686, 0.2008]], "relaxed_in": "r²SCAN", "starting_structure": "a calculated one from the Materials Project"}, "ground_state": {"method": "r²SCAN", "program": "dft", "energy_above_hull_meV_per_atom": 0, "magnetic_order": "none"}, "notes_on_the_results": {"notes": ["The conductivity would be 16% higher without four-phonon scattering, and 1% higher in the relaxation-time approximation.", "Our own correction for the longest sound waves, which phono3py's mesh samples poorly, gives 10% of the conductivity.", "Tunnelling isn't calculated again for the mean values without four-phonon scattering, with one isotope of each element and in grains, but is held at 0.58 W/(m K).", "By the fitted force constants, the lowest optical mode at Γ is 92 cm⁻¹, moving the atoms mostly perpendicular to c, with 100% of its kinetic energy on O; and the lowest mode of the waves that double the cell, at the zone-boundary point q = (0, 0, 1), is 65 cm⁻¹, moving the atoms mostly perpendicular to c, with 46% of its kinetic energy on Y, 32% on As and 22% on O.", "A separate calculation of its harmonic spectrum, by frozen waves, found no imaginary mode at its own wavevectors."]}, "run_times": {"this_property": ["Drawing of randomly displaced supercells: 2 s on 4 vCPUs (AMD EPYC).", "r²SCAN single point, 38 runs: from 12 s (48 atoms, 4 k-points) to 24 s (48 atoms, 9 k-points) on 4 vCPUs (AMD EPYC), summing to 12 min.", "r²SCAN single point, 42 runs: from 8 s (60 atoms, 2×2×2 k-mesh) to 17 s (60 atoms, 9 k-points) on 16 vCPUs (AMD EPYC), summing to 7.8 min.", "r²SCAN DFPT permittivity and Born charges with their ground state (12 atoms, 4×4×4 k-mesh, further k-points of its own for the field's response): 17 s on 4 vCPUs (AMD EPYC).", "phono3py and FourPhonon, phonon Boltzmann transport with three-phonon scattering and randomly sampled four-phonon processes, after a fit of force constants to given forces (12 atoms, 686 three-phonon q-points): 2.9 min on 16 vCPUs (AMD EPYC).", "Together these used 3.6 vCPU-hours."]}}